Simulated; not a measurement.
{"material": "amorphous Zr₆₂W₃₈", "nominal_atomic_percent": {"W": 38.0, "Zr": 62.0}, "how_its_cells_were_made": "The learned potential PET-MAD-S 1.6 cooled 6 melts of about 100 atoms (starting temperature 2400 to 2700 K) at 19 to 58 K/ps, with its pressure corrected to DFT's, to 45% of their starting temperature, and then to 300 K in a few ps. VASP, in r²SCAN at one k-point, without spin, then relaxed each glass's atoms and volume at 0 K. So fast a quench leaves more disorder than a real glass has, and the composition may really crystallise or unmix.", "cell": "Number 3 of 6. One cell's values scatter about the glass's.", "atoms_in_the_cell": {"W": 38, "Zr": 62}, "structure": {"method": "A learned potential's quench, relaxed in r²SCAN by VASP.", "cubic_cell_side_angstrom": 12.703, "positions_angstrom": {"W": [[6.67, 5.43, 12.17], [7.44, 3.3, 10.8], [4.69, 1.59, 6.24], [1.98, 3.92, 5.65], [8.31, 7.79, 12.35], [0.21, 8.85, 0.8], [12.03, 0.38, 1.8], [11.31, 2.56, 0.71], [3.42, 0.2, 11.7], [8.23, 6.26, 1.73], [9.85, 11.5, 2.34], [5.89, 7.57, 1.09], [7.86, 6.02, 9.61], [5.6, 12.68, 4.45], [6.01, 6.73, 7.92], [3.96, 6.97, 2.78], [12.23, 10.62, 2.89], [11.48, 10.98, 0.05], [9.93, 3.77, 5.0], [7.17, 2.41, 5.27], [3.67, 10.59, 10.57], [11.32, 6.69, 0.52], [1.94, 5.13, 9.99], [0.8, 5.28, 7.54], [5.74, 5.01, 2.07], [7.82, 4.4, 3.64], [10.23, 8.9, 1.52], [2.07, 9.6, 8.04], [0.73, 2.67, 9.31], [0.54, 7.59, 9.02], [6.61, 0.28, 7.22], [2.68, 2.65, 10.94], [1.31, 12.41, 3.57], [10.45, 11.39, 10.34], [0.91, 7.01, 11.69], [4.92, 9.56, 2.97], [9.24, 4.01, 8.85], [2.35, 6.28, 4.69]], "Zr": [[7.75, 9.34, 2.61], [8.58, 10.61, 12.27], [8.47, 8.97, 9.65], [8.04, 5.26, 6.48], [1.9, 1.72, 1.14], [10.17, 9.78, 5.0], [3.21, 6.42, 7.52], [11.47, 9.67, 8.25], [4.9, 3.01, 12.62], [9.65, 0.65, 12.57], [5.63, 10.31, 0.1], [2.99, 1.71, 4.1], [10.67, 6.7, 7.4], [12.0, 7.89, 3.48], [1.24, 6.4, 1.88], [8.41, 12.33, 4.82], [6.35, 0.52, 12.27], [9.59, 4.95, 11.93], [6.39, 10.31, 5.44], [3.19, 3.21, 8.0], [4.96, 9.57, 8.15], [0.63, 7.99, 6.2], [0.51, 10.83, 5.89], [3.46, 11.51, 5.65], [5.1, 1.5, 9.66], [3.0, 4.19, 2.67], [8.97, 11.35, 7.63], [4.98, 4.51, 5.18], [5.69, 2.28, 2.91], [2.48, 12.59, 8.89], [8.0, 8.29, 6.82], [6.32, 11.4, 9.8], [3.57, 5.69, 12.6], [5.88, 7.93, 10.76], [1.24, 1.2, 6.36], [3.91, 8.47, 5.61], [10.94, 8.37, 11.08], [11.31, 0.14, 4.96], [9.21, 1.75, 6.96], [0.81, 10.13, 10.72], [2.1, 9.36, 3.28], [11.69, 5.31, 9.93], [0.25, 0.63, 11.51], [10.78, 2.41, 10.36], [11.96, 0.07, 8.48], [10.65, 4.74, 2.35], [7.25, 12.34, 2.02], [12.67, 2.6, 3.55], [8.21, 0.83, 9.67], [9.47, 6.86, 4.32], [9.59, 1.77, 2.95], [4.09, 12.24, 2.08], [3.14, 8.72, 0.38], [4.91, 4.91, 9.95], [12.35, 5.3, 4.87], [0.49, 4.13, 12.39], [6.56, 3.35, 7.94], [3.15, 7.86, 10.14], [6.46, 7.1, 4.22], [7.92, 3.17, 0.91], [1.65, 11.37, 0.77], [11.67, 3.32, 7.18]]}}, "density": {"method": "The volume that VASP's r²SCAN gave after the learned potential's quench.", "known_error": "Against 31 measured amorphous metals it was 3% high on average, and its root-mean-square error in a change was 9%.", "g_per_cm3": 10.2}, "resistivity": {"method": "Calculated by the Kubo–Greenwood formula, in r²SCAN without spin, by our plane-wave PAW DFT code, at 500 eV on a shifted 3×3×3 mesh. The formula's delta function is broadened to a half-width of 0.1 eV at 1/e of its height. The conductivity is averaged over the axes. The structure is VASP's relaxed one, with no thermal motion, so the temperature enters only by the Fermi function. Spin–orbit coupling, localisation beyond the cell, and a real sample's impurities, voids and surfaces are left out.", "known_error": "It narrowly missed our bar on 93 measured amorphous metals with under 40% of Mn, Fe and Co. It was about 10% low on average, and the root-mean-square error of the logarithm was 26% (32% among films), against 53% for one constant. By a split made afterwards, the 71 that are based on transition metals give 21% against 28%, with 83% of clearly different pairs in the right order, where our bar is 85%. All ten that measure over 300 µΩ cm came out at 0.4 to 0.7 of that. Only one of the 93 held nitrogen, and none was a boride or phosphide of an early transition metal.", "cautions": ["Some of these results are doubtful; see the notes after them."], "at_300_k_microohm_cm": 142.0, "at_other_broadenings_microohm_cm": {"0.05 eV": 153.0, "0.2 eV": 138.0, "0.4 eV": 134.0}, "notes_on_the_results": {"cautions": ["In this cell, the program found no broadening at which the conductivity is level at 300 K.", "Among the checked alloys that were calculated at 100 to 200 µΩ cm, one constant did as well as this method (22%), so a small difference from another such alloy may not be real."]}}, "density_of_states": {"method": "Our sums over the same levels, in r²SCAN without spin, by our plane-wave PAW DFT code, each broadened by exp(−x²/s²) with s = 0.15 eV, and counting both spins.", "known_error": "It wasn't checked against measurements. A measured Sommerfeld coefficient is larger than the bare one, by the electrons' coupling to vibrations and spins.", "at_the_fermi_level_per_ev_and_atom": 0.96}, "run_times": ["r²SCAN ground state and Kubo–Greenwood sums in our DFT code (100 atoms): 415 s on 16 vCPUs (AMD EPYC)."]}